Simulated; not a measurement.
{"formula": "HfZrCo", "space_group": "Ima2", "property": "magnetic moments under pressure", "method": {"name": "r²SCAN, from cells of slightly less and more volume with the shape and atoms relaxed, at 0 K", "program": "dft", "known_error": "In our tests of r²SCAN on three strongly magnetic metals, the net moment's fall with pressure was within 12% of the measured one in two of them, but three times too small in YFe₂, and in 29 crystals whose d ln m/d ln V was 1 or more, another meta-GGA found no magnetic order in half, and typically differed by a factor of two in the rest."}, "notes": ["The values leave out spin–orbit coupling.", "The remaining notes are on the crystal's structure and ground state.", "r²SCAN puts the magnetic metals Cr, Fe and Co too low in energy beside many of their compounds, so one that has been made can seem unstable, most of all where that element is among its competing phases.", "r²SCAN can give a metal moments that are too large, or that the real one lacks, and can choose the wrong order."], "structure": {"cell": {"a": 5.568, "b": 6.287, "c": 6.266}, "sites": [["Hf", "4b", 0.25, 0.1759, 0], ["Zr", "4b", 0.25, 0.6753, 0.1488], ["Co", "4a", 0, 0, 0.3221]], "relaxed_in": "r²SCAN", "starting_structure": "a calculated one from the Open Quantum Materials Database"}, "values": {"log_moment_slope_with_log_volume": 5.27, "hydrostatic_bulk_modulus_GPa": 119}, "ground_state": {"method": "r²SCAN", "program": "dft", "energy_above_hull_meV_per_atom": 90, "magnetic_order": "antiferromagnetic"}, "notes_on_the_results": {"notes": ["With 2% less and more volume (steps of 0.02 in ln V), and the shape and atoms relaxed, in the same magnetic order, the pressure changes by +2.46 and −2.29 GPa, which is a bulk modulus of 119 GPa. Each 1% of volume changes a by 0.42%, b by 0.28% and c by 0.30%.", "The integral of the spin density's size, which is 0.39 μB per atom, changes by −10.75% when squeezed and by +10.33% when stretched, so d ln m/d ln V is 5.27."]}, "run_times": {"this_property": ["r²SCAN relaxation in a fixed cell, 7 runs (12 atoms, 384 k-points, spin-polarised): from 62 s to 3.6 min (both of those: 3 steps) on 16 vCPUs, summing to 13 min."]}}